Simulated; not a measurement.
{"formula": "Sr3Ag4Sb4", "space_group": "Immm", "property": "surface energy and work function", "of": {"face": "(0 0 1)", "terminations": ["Sr, with 2 Ag at 0.61 Å beneath it as cut", "SrSb2, with Sr at 2.07 Å beneath it as cut"]}, "method": {"name": "r²SCAN+rVV10 on a slab", "program": "dft", "known_error": "In our r²SCAN tests, work functions were 0.2 eV too low on average and up to 0.7 (37 faces of 16 crystals), and five elements' mean surface energies within 21% of measurement; compounds' are untested."}, "notes": ["The surface stress is rough: in our test on one face of a metal, it went from 0.8 to 1.9 N/m with the mesh and the thickness.", "The cut breaks 13.8 Sr–Sb (3.42 to 3.50 Å), 5.5 Ag–Sb (2.81 Å) and 2.8 Sr–Sr (4.13 Å) bonds per nm², for the two new faces together.", "The slab's two sides differ, so its energy and stress are their means, and any pair of numbers is in the order of the terminations.", "The slab is bare and stoichiometric. A learned potential (PET-OMat) chose its cut and starting positions, from which r²SCAN+rVV10 relaxed it, with its middle held. A reconstruction may have been missed, and no other thickness was tried.", "The values leave out spin–orbit coupling."], "values": {"mean_surface_energy_J_per_m2": 0.94, "work_function_eV": [2.45, 4.3], "mean_tensile_surface_stress_averaged_over_directions_N_per_m": 0.7, "outer_atoms_move_out_from_slab_middle_A": [{"Sr": -0.11}, {"Sr": -0.06, "Sb": 0.04}]}, "structure": {"cell": {"a": 4.844, "b": 7.464, "c": 15.777}, "sites": [["Sr", "2a", 0, 0, 0], ["Sr", "4j", 0.5, 0, 0.369], ["Ag", "8l", 0, 0.3086, 0.3303], ["Sb", "4h", 0, 0.1941, 0.5], ["Sb", "4i", 0, 0, 0.2171]], "relaxed_in": "r²SCAN+rVV10", "starting_structure": "a calculated one, made by putting other elements into a structure from the Materials Project or the Crystallography Open Database and relaxing it with the learned potential PET-OMat", "slab": {"atoms": 22, "thickness_A": 15.8, "surface_cell": {"a": 4.84, "b": 7.46, "gamma": 90.0}}}, "ground_state": {"method": "r²SCAN+rVV10", "program": "dft", "energy_above_hull_meV_per_atom": 7, "magnetic_order": "none"}, "notes_on_the_results": {"notes": ["Another cut of this face gives 0.86 J/m², as the mean of its two sides.", "Another cut of this face gives 0.98 J/m²."]}, "run_times": {"this_property": ["The learned potential PET-OMat, first guess at the structure, which DFT may not use (11 atoms): 6 s on 4 vCPUs (AMD EPYC).", "The learned potential PET-OMat, screening and relaxations of candidate slabs, 3 runs (at most 112 atoms): from 63 s (1 face) to 5.4 min (13 faces) on 16 vCPUs (AMD EPYC), summing to 7.8 min.", "r²SCAN+rVV10 relaxation in a fixed cell, 5 runs (cell with vacuum): from 67 s (55 atoms, 15 k-points, 5 steps) to 2.7 min (44 atoms, 20 k-points, 4 steps) on 16 vCPUs (Intel Xeon), summing to 8.6 min.", "r²SCAN+rVV10 single point, 10 runs: from 30 s (11 atoms, 864 k-points) to 3.8 min (22 atoms, 432 k-points) on 16 vCPUs, summing to 17 min.", "Together these used 8.9 vCPU-hours.", "These runs were for 5 cuts of its faces together."]}}